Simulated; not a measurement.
{"formula": "BaCa2Si3O9", "space_group": "P-1", "property": "electric field gradients and quadrupole couplings", "method": {"name": "r²SCAN", "program": "dft", "known_error": "In our tests on 74 crystals, 83 quadrupole couplings of various elements lay typically 10% from the measured ones, and within 25% four times in five, though small ones can be far off."}, "notes": ["The gradients are for atoms at rest. Vzz is the tensor's principal value of largest size. A coupling is the size of eQVzz/h, for the isotope's tabulated quadrupole moment Q (Stone, IAEA, INDC(NDS)-0833, 2021). A site's number counts its element's sites in the structure's order.", "The remaining notes are on the crystal's structure and ground state.", "The gap in r²SCAN is typically 20 to 30% too narrow, by our tests."], "caution": "Some of these results are doubtful; see the notes after them.", "structure": {"cell": {"a": 6.693, "b": 6.759, "c": 9.622, "alpha": 88.28, "beta": 69.79, "gamma": 77.73}, "sites": [["Ba", "2i", 0.1691, 0.4515, 0.1514], ["Ca", "2i", 0.2261, 0.9379, 0.8277], ["Ca", "2i", 0.2749, 0.2208, 0.4891], ["Si", "2i", 0.2306, 0.7351, 0.4809], ["Si", "2i", 0.2917, 0.9413, 0.1951], ["Si", "2i", 0.3766, 0.4036, 0.7764], ["O", "2i", 0.0385, 0.6407, 0.5866], ["O", "2i", 0.138, 0.8618, 0.3548], ["O", "2i", 0.1534, 0.0087, 0.0892], ["O", "2i", 0.2275, 0.601, 0.8755], ["O", "2i", 0.2337, 0.2669, 0.7366], ["O", "2i", 0.337, 0.8729, 0.5557], ["O", "2i", 0.4001, 0.1134, 0.2328], ["O", "2i", 0.4252, 0.5454, 0.3722], ["O", "2i", 0.4826, 0.7298, 0.1242]], "relaxed_in": "r²SCAN", "starting_structure": "a measured one from the Crystallography Open Database"}, "values": {"sites": {"Ba": {"Vzz_1e21_V_per_m2": 15.5, "asymmetry": 0.85, "isotope": "137Ba", "quadrupole_coupling_size_MHz": 88.6, "highest_NQR_line_MHz": 49.3}, "Ca1": {"Vzz_1e21_V_per_m2": 2.92, "asymmetry": 0.58, "isotope": "43Ca", "quadrupole_coupling_size_MHz": 2.88, "highest_NQR_line_MHz": 0.596}, "Ca2": {"Vzz_1e21_V_per_m2": 3.7, "asymmetry": 0.82, "isotope": "43Ca", "quadrupole_coupling_size_MHz": 3.65, "highest_NQR_line_MHz": 0.727}, "Si1": {"Vzz_1e21_V_per_m2": -4.69, "asymmetry": 0.93}, "Si2": {"Vzz_1e21_V_per_m2": 3.94, "asymmetry": 0.91}, "Si3": {"Vzz_1e21_V_per_m2": 3.83, "asymmetry": 0.67}, "O1": {"Vzz_1e21_V_per_m2": 3.9, "asymmetry": 0.62, "Vzz_axis": "towards a neighbouring Si", "isotope": "17O", "quadrupole_coupling_size_MHz": 2.41, "highest_NQR_line_MHz": 0.68}, "O2": {"Vzz_1e21_V_per_m2": 6.99, "asymmetry": 0.55, "Vzz_axis": "at 27° to its shortest bond (to Si)", "isotope": "17O", "quadrupole_coupling_size_MHz": 4.33, "highest_NQR_line_MHz": 1.23}, "O3": {"Vzz_1e21_V_per_m2": 4.06, "asymmetry": 0.17, "Vzz_axis": "towards a neighbouring Si", "isotope": "17O", "quadrupole_coupling_size_MHz": 2.51, "highest_NQR_line_MHz": 0.749}, "O4": {"Vzz_1e21_V_per_m2": 3.68, "asymmetry": 0.19, "Vzz_axis": "towards a neighbouring Si", "isotope": "17O", "quadrupole_coupling_size_MHz": 2.28, "highest_NQR_line_MHz": 0.678}, "O5": {"Vzz_1e21_V_per_m2": 4.01, "asymmetry": 0.28, "Vzz_axis": "towards a neighbouring Si", "isotope": "17O", "quadrupole_coupling_size_MHz": 2.48, "highest_NQR_line_MHz": 0.733}, "O6": {"Vzz_1e21_V_per_m2": 4.2, "asymmetry": 0.13, "Vzz_axis": "towards a neighbouring Si", "isotope": "17O", "quadrupole_coupling_size_MHz": 2.6, "highest_NQR_line_MHz": 0.778}, "O7": {"Vzz_1e21_V_per_m2": 4.46, "asymmetry": 0.05, "Vzz_axis": "towards a neighbouring Si", "isotope": "17O", "quadrupole_coupling_size_MHz": 2.76, "highest_NQR_line_MHz": 0.828}, "O8": {"Vzz_1e21_V_per_m2": 6.69, "asymmetry": 0.82, "Vzz_axis": "at 28° to its shortest bond (to Si)", "isotope": "17O", "quadrupole_coupling_size_MHz": 4.14, "highest_NQR_line_MHz": 1.13}, "O9": {"Vzz_1e21_V_per_m2": 6.62, "asymmetry": 0.58, "Vzz_axis": "at 28° to its shortest bond (to Si)", "isotope": "17O", "quadrupole_coupling_size_MHz": 4.1, "highest_NQR_line_MHz": 1.16}}}, "ground_state": {"method": "r²SCAN", "program": "dft", "energy_above_hull_meV_per_atom": 0, "magnetic_order": "none"}, "notes_on_the_results": {"notes": ["By Löwdin's projections, O2's p orbital along the axis of Vzz holds 1.60 electrons, and the two across it 1.78 each on average; O8's p orbital along the axis of Vzz holds 1.60 electrons, and the two across it 1.78 each on average; O9's p orbital along the axis of Vzz holds 1.60 electrons, and the two across it 1.77 each on average. These counts move charge from anions to cations, so they compare only between sites with like neighbours, and to about 0.03 electron. In our tests an imbalance of under 0.2 electron followed the gradient poorly.", "Where the asymmetry is near 1, Vzz's sign and axis say little."]}, "run_times": {"this_property": ["r²SCAN single point with electric field gradients (30 atoms, 120 k-points): 18 s on 16 vCPUs (AMD EPYC).", "r²SCAN single point (30 atoms, 120 k-points): 27 s on 16 vCPUs (AMD EPYC).", "Together these used 12 vCPU-minutes."]}}